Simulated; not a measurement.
{"formula": "Mn5Si2", "space_group": "P4_12_12", "property": "a calculation that gave no result", "of": {"calculation": "magnetocrystalline anisotropy", "settings": {"functional": "r2SCAN", "self-consistent": false}}, "method": {"name": "magnetocrystalline anisotropy, for the crystal as relaxed in r²SCAN", "program": "dft"}, "notes": ["The remaining notes are on the crystal's structure and ground state.", "r²SCAN can give a metal moments that are too large, or that the real one lacks, and can choose the wrong order.", "r²SCAN's large moments on Mn made several metals' volumes over 5% too large in our tests."], "caution": "The crystal's structure or ground state is in some doubt; see the notes after the results.", "structure": {"cell": {"a": 8.961, "c": 8.917}, "sites": [["Mn", "4a", 0.05, 0.05, 0], ["Mn", "4a", 0.3569, 0.3569, 0], ["Mn", "8b", 0.0112, 0.6008, 0.829], ["Mn", "8b", 0.0468, 0.1256, 0.2873], ["Mn", "8b", 0.0783, 0.315, 0.8334], ["Mn", "8b", 0.1766, 0.7752, 0.601], ["Si", "8b", 0.029, 0.2306, 0.542], ["Si", "8b", 0.1069, 0.3076, 0.1066]], "relaxed_in": "r²SCAN", "starting_structure": "a measured one from the Crystallography Open Database"}, "ground_state": {"method": "r²SCAN", "program": "dft", "energy_above_hull_meV_per_atom": 74, "magnetic_order": "ferrimagnetic", "kind_of_order_is_decided_in_this_method": false}, "notes_on_the_results": {"notes": ["The anisotropy is not settled, since the spins' response to spin–orbit coupling comes out unstable. An unstable response may be the method's fault, or the calculated collinear order may be no minimum.", "The remaining notes are on the crystal's structure and ground state.", "The magnetic order is undecided, since the lowest states are too close to rank with confidence.", "A non-collinear magnetic order, of which none was calculated, is likely to be lower.", "In its magnetic order, a distortion shifts atoms by up to 0.06 Å, which is averaged out in the structure that is given."]}, "run_times": {"this_calculation": ["r²SCAN single point with force-theorem magnetic anisotropy, stopped by an error, 2 runs (56 atoms, 54 k-points, spin-polarised): 20 to 21 min each on 16 vCPUs (AMD EPYC).", "r²SCAN single point with force-theorem magnetic anisotropy, stopped by an error (56 atoms, 54 k-points, spin-polarised): 30 min on 32 vCPUs (AMD EPYC).", "Together these used 27 vCPU-hours."]}}